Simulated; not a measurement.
{"material": "amorphous Al₀.₆La₀.₄O₁.₅ on monolayer MoS₂", "family": "amorphous insulators on monolayer channels", "design": {"channel": "MoS2", "host": "Al", "guest": "La", "share": 0.4, "nitrogen": 0}, "what": "one periodic stack of amorphous Al₀.₆La₀.₄O₁.₅ and monolayer MoS₂, with two interfaces", "formula": "Al29La19Mo12H8O76S24", "method": "A stack is periodic, with one perfect trigonal prismatic sheet of 12 formula units between the two faces of a film of the insulator. The film was melted and quenched alone by the learned potential PET-MAD, with every mass set to 25 u, and four hydrogens on each face, which extra anions balance (two H₂O in an oxide). Restraints kept it within 21 Å, the anions apart, and each hydrogen on an anion near its face. That potential, with D3's dispersion, laid the sheet on the film and set the stack's height. Then r²SCAN+rVV10 relaxed its atoms for up to about eight steps at Γ, and r²SCAN at one other k-point lined up the sheet and the film's middle by the potentials at their atoms. The insulator's edges are medians over 6 cells of the glass alone, which PET-MAD quenched and r²SCAN relaxed. They are from PBE0 with 1/ε∞ of exact exchange, in one snapshot of PET-MAD's zero-point and 300 K vibrations. The sheet is cut from the 2H crystal, as r²SCAN+rVV10 relaxes that. Its edges are the free sheet's in HSE06, each moved as spin–orbit coupling moves r²SCAN's. The code is our DFT code, but for the crystal, the spin–orbit shifts and the glass's ε∞, which are VASP's.", "check_against_measurements": {"summary": "This method failed its check, against 20 barriers for holes by photoemission on MoS₂ and WS₂ of one or more layers. A change of insulator was 1.31 eV off (root mean square), where 0.5 was allowed and predicting no change gives 1.28. The values were 1.0 eV off, and the worst, one each of TiO₂ and ZnO, 2.5 eV. Three changes of channel on silica were 0.95 eV off, against 0.57. Six conduction edges by internal photoemission were from 0.4 eV too low to 1.4 eV too high. These figures are from before hydrogen was tethered to the anions in the melt. The channel's gap, which the barrier for electrons subtracts, is unchecked, as are the density, the permittivity and the bonds.", "properties": {}}, "caveats": ["The barriers rest on the dipoles of the film's faces, which the potential and the assumed amount of hydrogen set, and the standard errors leave that out. The potential feels no long-range field, and nothing keeps a film unpolarised. So a stack's barriers are for the film's middle, between faces whose own can differ by 2 eV. An insulator that is grown on a sheet may meet it quite differently, and its screening of the sheet's gap isn't included.", "A stack has a gap if r²SCAN gives it over 0.3 eV at its one k-point. The others are averaged in, and the mean is unsound if they are the majority.", "By our own rule, a cell is partly crystallised if its cations' strongest Bragg peak is over half a perfect crystal's. Glassy ones have 0.15 to 0.4 of it, and some lie between.", "The hybrid's gaps of these glasses can miss those of real films by about 2 eV either way. Silica's is 9.9 eV against a measured 8.9 (Afanas'ev and Stesmans, 2000).", "The quick quench leaves defects in some films, such as molecules of water, or silicon with under four anions."], "against_photoemission": "This very pair wasn't compared. In the check's Al₂O₃ on monolayer MoS₂, the insulator's conduction edge over the channel's valence edge is 0.31 eV above one group's measured value, and the barrier for holes is 0.61 eV below one group's measured value. In the check's Al₂O₃ on multilayer MoS₂, the barrier for holes is within 0.1 eV of the median of 2 series of measurements (whose values span 0.0 eV). In the check's Al₀.₇₁Hf₀.₂₉O₁.₆₅ on multilayer MoS₂, the barrier for holes is 0.25 eV below one group's measured value. This design may miss by another amount.", "this_stack": {"electron_barrier_ev": 3.066, "hole_barrier_ev": 1.166, "r2scan_gap_at_one_k_point_ev": 1.851}, "mean_of_all_stacks": {"electron_barrier_ev": 3.231, "hole_barrier_ev": 1.006, "percent_with_a_gap": 100.0}, "partly_crystallised": false, "strongest_bragg_peak_of_the_cations": 0.202, "closest_pair_across_without_hydrogen": {"atoms": "S–O", "angstrom": 2.67}, "hydrogens_on_no_anion": 0, "oxygens_with_two_or_more_hydrogens": 1, "quench_ps": 14.4, "structure_from_learned_potential": {"lattice_angstrom": [[11.0, 0.0, 0.0], [-5.5, 9.526, 0.0], [0.0, 0.0, 24.537]], "sites_fractional": [["Mo", 0.1734, 0.6547, 0.0598], ["S", 0.8391, 0.3219, 0.9943], ["S", 0.8434, 0.322, 0.1197], ["Mo", 0.34, 0.9886, 0.0596], ["S", 0.0079, 0.6557, 0.9957], ["S", 0.0056, 0.6543, 0.1226], ["Mo", 0.1731, 0.156, 0.059], ["S", 0.8409, 0.8217, 0.9958], ["S", 0.8398, 0.822, 0.1221], ["Mo", 0.3407, 0.4881, 0.0587], ["S", 0.0066, 0.1542, 0.9946], ["S", 0.0068, 0.1567, 0.1218], ["Mo", 0.508, 0.8211, 0.0603], ["S", 0.1747, 0.4906, 0.9954], ["S", 0.1711, 0.4846, 0.1209], ["Mo", 0.5072, 0.3231, 0.0589], ["S", 0.1736, 0.9898, 0.9966], ["S", 0.1726, 0.9888, 0.1227], ["Mo", 0.6731, 0.6547, 0.0587], ["S", 0.3407, 0.3217, 0.9954], ["S", 0.3407, 0.3224, 0.1224], ["Mo", 0.8412, 0.9892, 0.0587], ["S", 0.507, 0.656, 0.9956], ["S", 0.5068, 0.6539, 0.1227], ["Mo", 0.6738, 0.155, 0.0584], ["S", 0.3429, 0.8212, 0.9978], ["S", 0.3407, 0.8227, 0.1236], ["Mo", 0.8392, 0.4886, 0.0582], ["S", 0.5056, 0.1548, 0.9958], ["S", 0.5083, 0.1568, 0.1223], ["Mo", 0.0068, 0.8221, 0.0593], ["S", 0.6722, 0.4882, 0.9951], ["S", 0.6734, 0.4895, 0.122], ["Mo", 0.0066, 0.3202, 0.0569], ["S", 0.6725, 0.9868, 0.996], ["S", 0.6751, 0.99, 0.1223], ["Al", 0.2838, 0.6526, 0.7264], ["O", 0.3295, 0.5893, 0.7876], ["O", 0.0959, 0.5488, 0.7321], ["O", 0.569, 0.2737, 0.8424], ["O", 0.6742, 0.6301, 0.6348], ["Al", 0.9791, 0.9053, 0.3221], ["O", 0.6009, 0.1006, 0.7685], ["O", 0.0218, 0.792, 0.6477], ["O", 0.2637, 0.2762, 0.3224], ["O", 0.4216, 0.8607, 0.843], ["La", 0.6101, 0.6192, 0.3244], ["Al", 0.0872, 0.2511, 0.345], ["O", 0.2302, 0.7549, 0.6717], ["Al", 0.2646, 0.2662, 0.5993], ["La", 0.8354, 0.7687, 0.7189], ["Al", 0.4413, 0.241, 0.7948], ["O", 0.1337, 0.1997, 0.4109], ["O", 0.7272, 0.0454, 0.2528], ["Al", 0.9728, 0.6652, 0.3204], ["Al", 0.2512, 0.1676, 0.3743], ["La", 0.855, 0.6385, 0.4496], ["O", 0.1506, 0.401, 0.8632], ["La", 0.1365, 0.0623, 0.4884], ["O", 0.7135, 0.4085, 0.5958], ["O", 0.4183, 0.4224, 0.4599], ["Al", 0.7178, 0.4085, 0.3392], ["O", 0.7219, 0.0079, 0.3668], ["O", 0.4108, 0.4691, 0.2531], ["La", 0.5591, 0.1384, 0.26], ["O", 0.8429, 0.2059, 0.6813], ["O", 0.4198, 0.8328, 0.5944], ["La", 0.7593, 0.9346, 0.4617], ["O", 0.0093, 0.5251, 0.625], ["O", 0.0432, 0.9209, 0.7591], ["O", 0.346, 0.8021, 0.4062], ["O", 0.3641, 0.9237, 0.3013], ["O", 0.5062, 0.2881, 0.7258], ["O", 0.7917, 0.8325, 0.2991], ["Al", 0.8898, 0.4955, 0.5735], ["La", 0.9509, 0.1693, 0.8265], ["O", 0.8789, 0.3814, 0.5205], ["O", 0.8288, 0.8806, 0.8584], ["Al", 0.6869, 0.226, 0.8211], ["O", 0.3868, 0.1808, 0.4122], ["O", 0.9024, 0.4967, 0.3688], ["La", 0.6381, 0.2244, 0.6731], ["Al", 0.4172, 0.8855, 0.6666], ["Al", 0.3856, 0.3032, 0.2713], ["O", 0.874, 0.9592, 0.6564], ["O", 0.1331, 0.4129, 0.3091], ["Al", 0.2294, 0.963, 0.2864], ["Al", 0.7946, 0.9907, 0.3065], ["La", 0.8552, 0.8217, 0.5826], ["O", 0.4416, 0.4001, 0.5968], ["O", 0.3664, 0.3497, 0.7982], ["O", 0.2097, 0.6262, 0.5197], ["O", 0.9363, 0.7644, 0.3698], ["O", 0.6503, 0.5942, 0.5217], ["Al", 0.0572, 0.4797, 0.3599], ["O", 0.1666, 0.5202, 0.418], ["Al", 0.7751, 0.1816, 0.3859], ["La", 0.0734, 0.8919, 0.8468], ["O", 0.89, 0.5833, 0.7256], ["Al", 0.7065, 0.2415, 0.5137], ["O", 0.4181, 0.8361, 0.7376], ["Al", 0.4319, 0.9667, 0.7871], ["Al", 0.5128, 0.3421, 0.4414], ["O", 0.3264, 0.0478, 0.7887], ["O", 0.2598, 0.6157, 0.222], ["La", 0.4491, 0.0227, 0.4433], ["O", 0.8562, 0.3475, 0.7994], ["Al", 0.2948, 0.5288, 0.2735], ["O", 0.4527, 0.6878, 0.4803], ["O", 0.1326, 0.655, 0.3258], ["O", 0.3281, 0.5709, 0.6722], ["Al", 0.7826, 0.0276, 0.6917], ["La", 0.4681, 0.4721, 0.7073], ["O", 0.2348, 0.2563, 0.6698], ["La", 0.0624, 0.3451, 0.4882], ["Al", 0.5425, 0.5981, 0.4673], ["O", 0.3298, 0.1242, 0.2499], ["O", 0.9223, 0.8606, 0.4848], ["O", 0.637, 0.1149, 0.5638], ["O", 0.0395, 0.6468, 0.8298], ["O", 0.1673, 0.0001, 0.3479], ["Al", 0.6039, 0.9541, 0.5867], ["Al", 0.0399, 0.6468, 0.6792], ["O", 0.1072, 0.2969, 0.7603], ["O", 0.4081, 0.0391, 0.6606], ["O", 0.5507, 0.3401, 0.2962], ["La", 0.1849, 0.7982, 0.5711], ["O", 0.7272, 0.1227, 0.8678], ["O", 0.1122, 0.1156, 0.8715], ["O", 0.1922, 0.0908, 0.5789], ["La", 0.2178, 0.642, 0.8734], ["Al", 0.3191, 0.7622, 0.3351], ["La", 0.6006, 0.8157, 0.8103], ["La", 0.0751, 0.3511, 0.6721], ["O", 0.9566, 0.2851, 0.3802], ["Al", 0.2923, 0.6644, 0.4542], ["Al", 0.6207, 0.4973, 0.5838], ["O", 0.6461, 0.4539, 0.3957], ["O", 0.2211, 0.8571, 0.9029], ["O", 0.5775, 0.2739, 0.4891], ["O", 0.717, 0.1472, 0.4543], ["Al", 0.9555, 0.5206, 0.7783], ["O", 0.677, 0.8706, 0.552], ["O", 0.799, 0.5592, 0.2918], ["O", 0.9796, 0.0776, 0.316], ["O", 0.7609, 0.3652, 0.23], ["O", 0.4059, 0.6672, 0.3198], ["O", 0.9545, 0.1142, 0.5025], ["O", 0.6196, 0.6595, 0.7583], ["O", 0.7865, 0.9758, 0.7589], ["O", 0.6789, 0.2299, 0.3445], ["La", 0.3829, 0.6028, 0.576], ["O", 0.053, 0.8283, 0.2741], ["O", 0.1866, 0.3627, 0.5725], ["La", 0.2077, 0.0382, 0.6937], ["O", 0.6667, 0.7015, 0.418], ["O", 0.6143, 0.9638, 0.6596], ["Al", 0.2453, 0.4067, 0.8051], ["O", 0.2625, 0.9365, 0.4944], ["O", 0.941, 0.6576, 0.5424], ["H", 0.7448, 0.025, 0.2163], ["H", 0.8348, 0.3841, 0.2043], ["H", 0.1723, 0.6147, 0.2236], ["H", 0.7786, 0.4587, 0.2479], ["H", 0.1862, 0.1981, 0.8888], ["H", 0.8178, 0.8671, 0.8973], ["H", 0.321, 0.9174, 0.8972], ["H", 0.6867, 0.1022, 0.9037]]}, "structure_after_r2scan": {"lattice_angstrom": [[11.0, 0.0, 0.0], [-5.5, 9.526, 0.0], [0.0, 0.0, 24.537]], "sites_fractional": [["Mo", 0.2066, 0.6481, 0.059], ["S", 0.8727, 0.3157, 0.9939], ["S", 0.8751, 0.3148, 0.1209], ["Mo", 0.3724, 0.9819, 0.0588], ["S", 0.0394, 0.6481, 0.9954], ["S", 0.0396, 0.6479, 0.1227], ["Mo", 0.2066, 0.1498, 0.0601], ["S", 0.8751, 0.816, 0.9946], ["S", 0.873, 0.8152, 0.1221], ["Mo", 0.374, 0.4823, 0.0581], ["S", 0.0409, 0.1487, 0.9949], ["S", 0.0388, 0.1497, 0.1227], ["Mo", 0.5393, 0.8144, 0.0589], ["S", 0.2078, 0.4833, 0.9943], ["S", 0.2063, 0.4795, 0.121], ["Mo", 0.54, 0.3159, 0.0586], ["S", 0.2066, 0.9858, 0.9965], ["S", 0.206, 0.9815, 0.1232], ["Mo", 0.7067, 0.649, 0.0579], ["S", 0.3726, 0.3144, 0.995], ["S", 0.3746, 0.3174, 0.1227], ["Mo", 0.8744, 0.9824, 0.0584], ["S", 0.54, 0.6494, 0.9942], ["S", 0.5401, 0.6482, 0.1223], ["Mo", 0.7068, 0.1488, 0.0579], ["S", 0.3736, 0.8152, 0.9955], ["S", 0.3726, 0.8149, 0.1227], ["Mo", 0.8726, 0.4816, 0.0585], ["S", 0.5389, 0.1484, 0.9948], ["S", 0.5406, 0.1488, 0.1223], ["Mo", 0.0408, 0.816, 0.0589], ["S", 0.7061, 0.4815, 0.9945], ["S", 0.7064, 0.4837, 0.1218], ["Mo", 0.0402, 0.3151, 0.0573], ["S", 0.7062, 0.9809, 0.9949], ["S", 0.7073, 0.982, 0.1213], ["Al", 0.2701, 0.6552, 0.727], ["O", 0.3138, 0.5875, 0.7879], ["O", 0.0818, 0.5484, 0.7329], ["O", 0.5497, 0.2743, 0.8459], ["O", 0.6589, 0.6316, 0.6352], ["Al", 0.9756, 0.909, 0.3197], ["O", 0.5881, 0.1073, 0.7712], ["O", 0.0074, 0.7925, 0.6487], ["O", 0.266, 0.2821, 0.3243], ["O", 0.4141, 0.8647, 0.8454], ["La", 0.6071, 0.6229, 0.323], ["Al", 0.0858, 0.2544, 0.3451], ["O", 0.217, 0.7605, 0.676], ["Al", 0.2533, 0.2668, 0.6001], ["La", 0.8182, 0.7677, 0.7186], ["Al", 0.424, 0.2396, 0.7969], ["O", 0.1271, 0.1966, 0.4106], ["O", 0.7231, 0.0505, 0.2509], ["Al", 0.9717, 0.6694, 0.3191], ["Al", 0.248, 0.167, 0.3748], ["La", 0.8468, 0.6428, 0.4482], ["O", 0.1356, 0.4013, 0.8645], ["La", 0.1219, 0.0626, 0.4899], ["O", 0.7031, 0.4098, 0.5982], ["O", 0.4136, 0.4245, 0.4537], ["Al", 0.7189, 0.4149, 0.3368], ["O", 0.7225, 0.0127, 0.3653], ["O", 0.4001, 0.4687, 0.2503], ["La", 0.5545, 0.1423, 0.2613], ["O", 0.83, 0.2095, 0.6832], ["O", 0.4054, 0.8313, 0.5968], ["La", 0.7458, 0.9351, 0.4617], ["O", 0.0012, 0.5319, 0.6255], ["O", 0.0262, 0.9198, 0.7599], ["O", 0.3462, 0.811, 0.407], ["O", 0.3598, 0.9253, 0.2987], ["O", 0.4912, 0.2892, 0.7286], ["O", 0.7886, 0.837, 0.2962], ["Al", 0.8777, 0.4958, 0.5747], ["La", 0.9288, 0.1635, 0.8257], ["O", 0.8723, 0.3793, 0.524], ["O", 0.8187, 0.8897, 0.8601], ["Al", 0.6717, 0.2317, 0.8245], ["O", 0.3838, 0.1766, 0.4125], ["O", 0.9015, 0.5024, 0.3683], ["La", 0.6232, 0.2267, 0.6756], ["Al", 0.4048, 0.8885, 0.6683], ["Al", 0.3809, 0.3066, 0.2706], ["O", 0.8614, 0.9633, 0.6567], ["O", 0.1299, 0.4153, 0.3087], ["Al", 0.2258, 0.966, 0.2844], ["Al", 0.7935, 0.9964, 0.3044], ["La", 0.8426, 0.8239, 0.5828], ["O", 0.4314, 0.3971, 0.5989], ["O", 0.3456, 0.3447, 0.8], ["O", 0.2059, 0.6285, 0.5194], ["O", 0.9313, 0.7681, 0.3673], ["O", 0.6348, 0.5931, 0.5225], ["Al", 0.055, 0.4835, 0.3594], ["O", 0.1655, 0.5255, 0.4171], ["Al", 0.7728, 0.1854, 0.3844], ["La", 0.067, 0.8968, 0.8459], ["O", 0.8762, 0.5839, 0.7265], ["Al", 0.7019, 0.2442, 0.5118], ["O", 0.4097, 0.8382, 0.7393], ["Al", 0.4217, 0.9686, 0.7889], ["Al", 0.5093, 0.344, 0.4378], ["O", 0.3109, 0.0449, 0.7911], ["O", 0.2438, 0.6104, 0.2198], ["La", 0.4408, 0.0232, 0.454], ["O", 0.8411, 0.3513, 0.8027], ["Al", 0.289, 0.5326, 0.2723], ["O", 0.4489, 0.6918, 0.4796], ["O", 0.1323, 0.6602, 0.3253], ["O", 0.3152, 0.5748, 0.6724], ["Al", 0.7687, 0.0302, 0.692], ["La", 0.4498, 0.47, 0.7085], ["O", 0.22, 0.2583, 0.6703], ["La", 0.0557, 0.3495, 0.4878], ["Al", 0.5341, 0.5983, 0.4657], ["O", 0.3254, 0.1284, 0.2485], ["O", 0.9071, 0.861, 0.4843], ["O", 0.6117, 0.1046, 0.556], ["O", 0.0298, 0.6506, 0.8297], ["O", 0.1637, 0.0031, 0.3455], ["Al", 0.5885, 0.9544, 0.5868], ["Al", 0.0266, 0.649, 0.681], ["O", 0.0877, 0.2955, 0.7609], ["O", 0.3944, 0.041, 0.6617], ["O", 0.5493, 0.3459, 0.2931], ["La", 0.17, 0.7922, 0.5732], ["O", 0.7153, 0.1344, 0.873], ["O", 0.0985, 0.1174, 0.8713], ["O", 0.1791, 0.0901, 0.581], ["La", 0.2036, 0.6391, 0.8729], ["Al", 0.3183, 0.7693, 0.336], ["La", 0.5856, 0.8088, 0.8121], ["La", 0.0626, 0.3537, 0.6712], ["O", 0.955, 0.2895, 0.3801], ["Al", 0.2888, 0.6686, 0.454], ["Al", 0.6094, 0.497, 0.5848], ["O", 0.6415, 0.4572, 0.3919], ["O", 0.2103, 0.852, 0.9066], ["O", 0.5815, 0.2889, 0.4875], ["O", 0.7136, 0.1535, 0.4522], ["Al", 0.942, 0.5216, 0.7791], ["O", 0.6606, 0.8682, 0.5532], ["O", 0.8017, 0.5606, 0.2884], ["O", 0.9785, 0.0832, 0.3135], ["O", 0.7675, 0.3644, 0.2264], ["O", 0.4013, 0.6722, 0.3178], ["O", 0.9422, 0.1163, 0.503], ["O", 0.6057, 0.6547, 0.7611], ["O", 0.7653, 0.9719, 0.7588], ["O", 0.6827, 0.2379, 0.3414], ["La", 0.382, 0.6073, 0.5762], ["O", 0.0501, 0.8316, 0.2717], ["O", 0.1811, 0.3649, 0.5706], ["La", 0.1905, 0.0372, 0.6934], ["O", 0.6594, 0.7024, 0.4166], ["O", 0.6023, 0.9724, 0.6593], ["Al", 0.2262, 0.4037, 0.8055], ["O", 0.2399, 0.9301, 0.4963], ["O", 0.9263, 0.6555, 0.542], ["H", 0.7366, 0.0252, 0.2146], ["H", 0.8563, 0.3717, 0.2177], ["H", 0.1808, 0.6432, 0.2299], ["H", 0.7869, 0.4574, 0.2449], ["H", 0.1791, 0.2052, 0.8819], ["H", 0.815, 0.8864, 0.8994], ["H", 0.3097, 0.9091, 0.8978], ["H", 0.6392, 0.0713, 0.8962]]}, "definitions": "The barrier for holes is the channel's valence edge less the insulator's, and that for electrons is the insulator's conduction edge less the channel's. By our own rule, the glass's valence edge passes over one filled level for every 20 anions, which in oxides usually puts it 0.2 to 0.7 eV under the highest, and with nitrogen can put it further. Its conduction edge passes over up to as many empty levels that are spread over fewer than ten atoms.", "run_times": ["r²SCAN and HSE06 on the channel in our DFT code, 2 runs (3 to 12 atoms): 8 to 30 s each on 16 vCPUs (AMD EPYC, Intel Xeon).", "melt, quench and vibrations of the glass with PET-MAD, 6 runs (105 atoms): 1,071 to 1,302 s each on 4 vCPUs (Intel Xeon).", "r²SCAN relaxation of the glass in our DFT code, 6 runs (105 atoms): 210 to 512 s each on 16 vCPUs (AMD EPYC, Intel Xeon).", "levels of the glass in our DFT code, once with HSE06 and twice with dielectric-dependent PBE0, 6 runs (105 atoms): 208 to 375 s each on 16 vCPUs (AMD EPYC).", "melt and quench of the film with PET-MAD, 16 runs (132 atoms): 715 to 2,757 s each on 4 vCPUs (AMD EPYC, Intel Xeon).", "relaxation of the sheet on the film with PET-MAD and D3, 16 runs (168 atoms): 293 to 1,116 s each on 4 vCPUs (AMD EPYC, Intel Xeon).", "r²SCAN+rVV10 relaxation of the stack in our DFT code, 16 runs (168 atoms): 71 to 252 s each on 16 vCPUs (AMD EPYC, Intel Xeon)."]}